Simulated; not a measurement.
{"formula": "RbLi6BiO6", "space_group": "R-3m", "property": "band gap under pressure", "method": {"name": "r²SCAN, from cells of slightly less and more volume with the shape and atoms relaxed, at 0 K", "program": "dft", "known_error": "In our tests of r²SCAN on nine mostly stiff crystals without moments, the gap's dE/d ln V was on average 1.0 eV from the measured one and its dE/dP 7 meV per GPa, though a soft crystal's error per GPa can be many times that."}, "notes": ["The slopes leave out spin–orbit coupling, which can change them.", "The remaining notes are on the crystal's structure and ground state.", "The gap in r²SCAN is typically 20 to 30% too narrow, by our tests."], "values": {"gap_slope_with_pressure_meV_per_GPa": 57.6, "gap_slope_with_log_volume_eV": -5.14, "least_direct_gap_slope_with_log_volume_eV": -5.14, "hydrostatic_bulk_modulus_GPa": 89.2}, "structure": {"cell": {"a": 8.448, "c": 7.331}, "sites": [["Rb", "3a", 0, 0, 0], ["Li", "18g", 0.3443, 0, 0.5], ["Bi", "3b", 0, 0, 0.5], ["O", "18h", 0.1235, 0.8765, 0.6545]], "relaxed_in": "r²SCAN", "starting_structure": "a calculated one, made by putting other elements into a structure from the Materials Project or the Crystallography Open Database and relaxing it with the learned potential PET-OMat"}, "ground_state": {"method": "r²SCAN", "program": "dft", "energy_above_hull_meV_per_atom": 0, "band_gap_eV": 2.31, "band_gap_with_spin_orbit_eV": 2.34, "magnetic_order": "none"}, "notes_on_the_results": {"notes": ["With 2% less and more volume (steps of 0.02 in ln V), and the shape and atoms relaxed, the pressure changes by +1.86 and −1.71 GPa, which is a bulk modulus of 89.2 GPa. Each 1% of volume changes a by 0.34% and c by 0.32%.", "The r²SCAN gap changes by +104 meV when squeezed and by −101 meV when stretched, so dE/d ln V is −5.14 eV and dE/dP is 57.6 meV per GPa.", "The gap stays direct, so the least direct gap has nearly the same slope."]}, "run_times": {"this_property": ["r²SCAN relaxation in a fixed cell, 5 runs (14 atoms, 7×7×7 k-mesh): from 7 s (1 step) to 15 s (4 steps) on 16 vCPUs (Intel Xeon), summing to 56 s.", "r²SCAN single point with band energies, 3 runs (14 atoms, 80 k-points, bands at 24 k-points): 10 s each on 4 vCPUs (Intel Xeon), summing to 30 s.", "Together these used 17 vCPU-minutes."]}}